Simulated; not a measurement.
{"film": "amorphous In–Zn oxide (In:Zn = 2:1)", "defect": "one added H", "method": "Plane-wave PAW DFT in VASP 6.6.1, with the potentials In_d, Ga_d_GW, Zn, O and H, at 450 eV, in a periodic amorphous cell of about 72 metal atoms, made self-consistent at the one k-point (¼, ¼, ¼). Each run begins with a rough one in PBEsol, which in a charged cell gives a BRMIX warning, as it starts from neutral atoms. Every run is a single point at a structure that r²SCAN relaxed in our DFT code, in a cell that a learned potential had quenched. A defect's structure is a minimum from a search about one site. It needn't be the lowest there, nor its charge the stable one. The cell has one defect for about 100 O, and a uniform background cancels any charge. Its O are matched to the perfect film's by the least movement, which also names any vacant site, and a distance from the defect is from the nearest of that site and its H. r²SCAN and LAK are meta-GGAs, and HSE06 is a screened hybrid. A hyperfine coupling, as ESR or ENDOR sees it, is between the cell's one unpaired electron and a nucleus, with the atoms at rest, scalar relativity and no spin–orbit coupling. It has an isotropic (Fermi contact) part and a dipolar one, and its principal values include both. The core's polarisation is included for O, and left out for the metals. The nuclear g-factors are 5.586 for ¹H, −0.758 for ¹⁷O, 1.231 for ¹¹⁵In, 1.344 for ⁶⁹Ga and 0.350 for ⁶⁷Zn, from PySCF's table. An atom's spin is that within its own sphere, so the atoms' spins add up to less than one, and H's small sphere holds only about 37% of a neutral H atom's. The spread is the share of the atoms over which the spin lies, by the participation ratio of their spins' sizes. The pattern's standard deviation is that in field of all the ESR lines together, resolved splittings included, from the couplings of all the cell's In, Ga and H, taken as those isotopes, over all directions, at a g of 2 and in a much greater field. It isn't one line's width, and where one nucleus gives most of it, ESR may see separate lines. In, Ga and Zn count as bonded to O within 2.65, 2.35 and 2.5 Å, and to H within 2.45, 2.2 and 2.25, and H to O within 1.3.", "film's_making": "The film is modelled by 8 cubic, periodic and stoichiometric cells of 168 atoms, with no surface and no hydrogen of their own. A learned potential cooled each from a melt, at 30 K/ps from 1,900 to 700 K, at no pressure. Most compositions were cooled more slowly, but those like this one then tend to crystallise. r²SCAN relaxed the cells to zero pressure, though a cube keeps a shear stress of about 1 GPa, and aged them: it put a vacancy (neutral, and +2) or a proton at each O, or a hydride beside each metal atom, relaxed, undid that and relaxed again, and kept any form that was over 0.04 eV lower with no O–O or metal–metal bond. A wider search can still find lower ones. A sputtered or ALD film isn't made so, and its structure may differ.", "known_errors": "Such a form is almost never the stable one, and many sites have none. In eight small radicals in r²SCAN, each element's largest principal values were on average within 3% of those of PySCF with all electrons. In another, whose spin lies in a p orbital of O, r²SCAN's isotropic part there was 50% too large, and HSE06's 4%. At a Zn with spin in its d shell, the core's term that is left out can exceed the isotropic coupling. In six defects' cells in r²SCAN, four k-points moved the largest isotropic coupling by at most 3%, though in three the gap closed, so a larger cell, which wasn't tried, might not hold the electron so. LAK's and HSE06's values are at r²SCAN's structure, and would differ at their own. No second code has repeated a film.", "lab_check": "Against the largest principal values at ten nuclei, of interstitial Zn in ZnSe, H in CaF₂, muonium in MgO and the radicals ZnH, GaO and InO, HSE06's median miss was 5%, with eight within 30%, which passes our bars of 15% and three quarters. r²SCAN's was 5%, and LAK's 6%. But the only Ga and In among them, in GaO and InO, were 46 and 68% too small in HSE06, 30 and 44% in r²SCAN, and 10 and 12% in LAK. We found no measured coupling of a vacancy, or in a film.", "series": "Hyperfine couplings: added H atoms in amorphous In–Zn oxide (In:Zn = 2:1)", "cell": {"name": "cell 8, site 73", "atoms_with_no_defect": "In48 Zn24 O96", "side_Å": 13.08, "film's_density_g/cm³": 6.48}, "charge": "0", "hydrogen_is": "H on metal", "about_this_form": ["This form is a minimum in r²SCAN, but not in HSE06. Relaxing it in HSE06 in our DFT code led to another structure, with a move of 1.6 Å and a formation energy about 2.8 eV lower, whose highest electron lies in the conduction band. All values here, HSE06's included, are at r²SCAN's structure."], "electrons": "one fewer than O²⁻, OH⁻, H⁻ and H₂ need, as with a neutral H atom or a hole on O", "spin's_spread": {"r²SCAN": 0.042, "LAK": 0.041, "HSE06": 0.035}, "atom_with_the_most_spin_in_its_sphere": {"r²SCAN": "H 168", "LAK": "H 168", "HSE06": "H 168"}, "nuclei,_which_are_any_H_and_the_atoms_with_the_most_spin_or_contact_density": [{"nucleus": "¹H of atom 168", "neighbours_(and_how_many_O_each_metal_has)": "Zn at 1.85 Å (4 O), Zn at 1.89 Å (5 O); nearest O at 2.27 and 2.36 Å", "spin_in_s,_p_and_d": {"r²SCAN": "0.211 0.001 0.000", "LAK": "0.211 0.001 0.000", "HSE06": "0.239 0.000 0.000"}, "isotropic_coupling_MHz": {"HSE06": 913}, "principal_values_MHz": {"HSE06": [911, 913, 913]}}, {"nucleus": "¹⁷O of atom 100", "neighbours_(and_how_many_O_each_metal_has)": "Zn at 1.95 Å (4 O), In at 2.10 Å (6 O), In at 2.14 Å (6 O); H at 2.27 Å", "from_the_defect_Å": 2.27, "in_the_perfect_film": "Zn at 1.93 Å (4 O), In at 2.08 Å (6 O), In at 2.12 Å (6 O)", "moved_from_there_Å": 0.12, "spin_in_s,_p_and_d": {"r²SCAN": "0.005 0.156 0.000", "LAK": "0.006 0.168 0.000", "HSE06": "0.005 0.162 0.000"}, "isotropic_coupling_MHz": {"HSE06": -32}, "principal_values_MHz": {"HSE06": [-1, -2, -94]}}, {"nucleus": "¹⁷O of atom 108", "neighbours_(and_how_many_O_each_metal_has)": "Zn at 1.97 Å (4 O), Zn at 2.03 Å (5 O), In at 2.16 Å (6 O), In at 2.17 Å (6 O)", "from_the_defect_Å": 2.36, "in_the_perfect_film": "Zn at 1.94 Å (4 O), Zn at 2.01 Å (5 O), In at 2.16 Å (6 O), In at 2.17 Å (6 O)", "moved_from_there_Å": 0.09, "spin_in_s,_p_and_d": {"r²SCAN": "0.003 0.068 0.000", "LAK": "0.003 0.071 0.000", "HSE06": "0.003 0.069 0.000"}, "isotropic_coupling_MHz": {"HSE06": -21.7}, "principal_values_MHz": {"HSE06": [-8.0, -8.2, -48.9]}}, {"nucleus": "⁶⁷Zn of atom 54", "neighbours": "O at 1.93, 2.01, 2.03, 2.11 and 2.38 Å; H at 1.89 Å; nearest metal Zn at 2.76 Å", "from_the_defect_Å": 1.89, "in_the_perfect_film": "O at 1.91, 2.01, 2.01, 2.10 and 2.36 Å; nearest metal Zn at 2.82 Å", "moved_from_there_Å": 0.13, "spin_in_s,_p_and_d": {"r²SCAN": "-0.007 -0.001 0.053", "LAK": "-0.007 -0.002 0.056", "HSE06": "-0.007 0.000 0.043"}, "isotropic_coupling_MHz": {"HSE06": -32.1}, "principal_values_MHz": {"HSE06": [-22.3, -32.1, -42.0]}}, {"nucleus": "⁶⁷Zn of atom 58", "neighbours": "O at 1.94, 1.95, 2.02 and 2.05 Å; H at 1.85 Å; nearest metal Zn at 2.75 Å", "from_the_defect_Å": 1.85, "in_the_perfect_film": "O at 1.93, 1.93, 2.01 and 2.04 Å; nearest metal Zn at 2.80 Å", "moved_from_there_Å": 0.11, "spin_in_s,_p_and_d": {"r²SCAN": "-0.011 -0.004 0.055", "LAK": "-0.012 -0.006 0.058", "HSE06": "-0.012 -0.003 0.046"}, "isotropic_coupling_MHz": {"HSE06": -53.2}, "principal_values_MHz": {"HSE06": [-44.4, -51.5, -63.6]}}, {"nucleus": "¹¹⁵In of atom 11", "neighbours": "O at 2.10, 2.11, 2.14, 2.17, 2.21 and 2.34 Å; nearest metal Zn at 3.12 Å", "from_the_defect_Å": 2.91, "in_the_perfect_film": "O at 2.08, 2.11, 2.15, 2.16, 2.22 and 2.35 Å; nearest metal Zn at 3.16 Å", "moved_from_there_Å": 0.03, "spin_in_s,_p_and_d": {"r²SCAN": "-0.001 -0.002 0.000", "LAK": "-0.002 -0.003 0.000", "HSE06": "-0.002 -0.003 -0.001"}, "isotropic_coupling_MHz": {"HSE06": -44.6}, "principal_values_MHz": {"HSE06": [-43.5, -44.1, -46.3]}}, {"nucleus": "¹¹⁵In of atom 45", "from_the_defect_Å": 2.57, "in_the_perfect_film": "O at 2.14, 2.14, 2.16, 2.19, 2.22 and 2.42 Å; nearest metal In at 3.13 Å", "moved_from_there_Å": 0.03, "spin_in_s,_p_and_d": {"r²SCAN": "-0.002 -0.001 0.001", "LAK": "-0.002 -0.001 0.001", "HSE06": "-0.002 -0.001 0.001"}, "isotropic_coupling_MHz": {"HSE06": -54.9}, "principal_values_MHz": {"HSE06": [-52.2, -55.4, -57.1]}}], "ESR_pattern's_standard_deviation_mT": {"whole": {"r²SCAN": 16.9, "LAK": 17.3, "HSE06": 18.5}, "without_the_nucleus_that_adds_most": {"r²SCAN": 8.4, "LAK": 9.4, "HSE06": 8.8}}, "run_times": ["r²SCAN single point with spin, and hyperfine couplings, in VASP (169 atoms): 1,346 s on 16 vCPUs (AMD EPYC).", "LAK single point with spin, and hyperfine couplings, in VASP (169 atoms): 2,822 s on 16 vCPUs (AMD EPYC).", "HSE06 single point with spin, and hyperfine couplings, in VASP (169 atoms): 2,084 s on 32 vCPUs (Intel Xeon)."]}